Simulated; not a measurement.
{"formula": "Ba2MgAg3", "space_group": "Fmmm", "property": "electric field gradients and quadrupole couplings", "method": {"name": "r²SCAN", "program": "dft", "known_error": "In our tests on 74 crystals, 83 quadrupole couplings of various elements lay typically 10% from the measured ones, and within 25% four times in five, though small ones can be far off."}, "notes": ["The gradients are for atoms at rest. Vzz is the tensor's principal value of largest size. A coupling is the size of eQVzz/h, for the isotope's tabulated quadrupole moment Q (Stone, IAEA, INDC(NDS)-0833, 2021). A site's number counts its element's sites in the structure's order."], "caution": "Some of these results are doubtful; see the notes after them.", "structure": {"cell": {"a": 9.1, "b": 9.81, "c": 16.856}, "sites": [["Ba", "8f", 0.25, 0.25, 0.25], ["Ba", "8g", 0.2424, 0, 0], ["Mg", "8i", 0, 0, 0.3338], ["Ag", "8i", 0, 0, 0.1677], ["Ag", "16m", 0, 0.2469, 0.416]], "relaxed_in": "r²SCAN", "starting_structure": "a calculated one from the Alexandria database"}, "values": {"sites": {"Ba1": {"Vzz_1e21_V_per_m2": -0.75, "asymmetry": 0.42, "isotope": "137Ba", "quadrupole_coupling_size_MHz": 4.3, "highest_NQR_line_MHz": 2.21}, "Ba2": {"Vzz_1e21_V_per_m2": -1.59, "asymmetry": 0.31, "isotope": "137Ba", "quadrupole_coupling_size_MHz": 9.09, "highest_NQR_line_MHz": 4.62}, "Mg": {"Vzz_1e21_V_per_m2": 1.63, "asymmetry": 0.04, "Vzz_axis": "along a", "isotope": "25Mg", "quadrupole_coupling_size_MHz": 7.85, "highest_NQR_line_MHz": 2.35}, "Ag1": {"Vzz_1e21_V_per_m2": 5.7, "asymmetry": 0.38}, "Ag2": {"Vzz_1e21_V_per_m2": 7.6, "asymmetry": 0.24}}}, "ground_state": {"method": "r²SCAN", "program": "dft", "energy_above_hull_meV_per_atom": 51, "magnetic_order": "none"}, "notes_on_the_results": {"notes": ["At Ba1, Ba2, Ag1 and Ag2, a coarser mesh of k-points may change the gradient by up to a quarter, or by 0.04 × 10²¹ V/m² where it is small."]}, "run_times": {"this_property": ["r²SCAN single point with electric field gradients, 2 runs (12 atoms): 10 s (243 k-points) and 23 s (512 k-points) on 16 vCPUs (AMD EPYC)."]}}